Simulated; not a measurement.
{"material": "Sb on ZnSe(001)", "family": "semiconductors under one contact", "design": {"semiconductor": "ZnSe", "face": "(001)", "contact": "Sb"}, "name": "Sb on ZnSe(001)", "semiconductor": "ZnSe", "semiconductor_face": "(001)", "contact": "Sb", "contact_structure": "arsenic type", "contact_space_group": "R-3m", "spin": "none, so any magnetic order is left out", "terminating_element": null, "segregated_element": null, "method": "Periodic cells of alternating semiconductor and contact, each with two interfaces and its own orientation of the contact, which takes the strain. The learned potential PET-MAD chose each cell's endings and arrangement. Our DFT code then relaxed all but the semiconductor's middle in r²SCAN (PAW, 480 eV). A barrier joins r²SCAN's Fermi level to the bulk's HSE06 band edges through the electrostatic potential in that middle, with spin–orbit coupling in the valence edge. It and the interface energy are means of the cell's two interfaces. The interface energy is against the bulk semiconductor and the strained contact, whose strain energy is the learned potential's, at the chemical potentials given, which are in the middle of any range that is left free, and against the pure element for any added atoms. That with no reservoir has each cell at the potentials that favour it least, of those that the two crystals allow. A relaxation has settled once its forces are under 0.12 eV/Å and the next step promises under 0.03 eV, or once they are under 0.35 eV/Å and two steps have gained under 0.03 eV.", "check_against_measurements": {"summary": "The calculated electron barriers were compared with 84 published values, for cleanly laid metals and a few silicides on 16 semiconductors, and their difference between two semiconductors under one contact was 0.42 eV off (root mean square), or 0.38 eV without two partly finished cases. Diamond, SiC, GaN and ZnO were then set aside, as their barriers had been 0.6 to 1.2 eV off in separate checks of changing the contact, and on the other eleven it was 0.30 eV off, against 0.58 eV for predicting none, with barriers that were 0.16 eV too low on average, and nearly 0.4 eV on ZnS, ZnTe and CdTe. The difference between two contacts on one III–V crystal was worse than predicting none, and so was that between two nitrides or other such compounds on Si or Ge. On Ge, counting a later comparison, six of the seven contacts that were calculated under 0.35 eV measure 0.49 to 0.60. The ordered alloys, InAs, GaSb, AlSb, AlP, BP, BAs, BeTe, CdSe, the polar faces of CdS, compound contacts on any of these but Si and Ge, hole barriers, interface energies and the effect of changing the face are unchecked.", "properties": {"electron barrier": {"bar": "missed, with an error in a change of 0.42 eV, against a bar of 0.40 and 1.50 for predicting no change, once two partly finished cases are counted", "least_change_taken_as_resolved": "0.45 eV"}}, "failed": {"a barrier's change between two contacts on one III–V crystal": "an error in a change of 0.22 eV, against a bar of 0.40 and 0.17 for predicting no change", "a barrier's change between two nitrides or other such compounds on Si or Ge": "an error in a change of 0.36 eV, against a bar of 0.40 and 0.26 for predicting no change"}}, "notes": ["every interface is clean and at 0 K; the search lets the outer 3 to 4 Å of each crystal mix, which for a reactive metal can take up most or all of the contact, as that may be only 11 Å thick", "the search is short and can miss the lowest arrangement, and the barriers have no image lowering or band bending", "the k-mesh is shifted to leave out the zone's centre, so states at a band's very edge aren't sampled; a negative barrier means that the Fermi level lies in the band, and its size is rough", "VASP supplied the band edges' small steps from the k-mesh to the true extrema, and the spin–orbit shift"], "caution": "Some of these results are doubtful; see the notes after them.", "electron_barrier_eV": 1.32, "hole_barrier_eV": 0.97, "hse06_band_gap_eV": 2.29, "interface_energy_J_per_m2": 0.69, "interface_energy_with_no_reservoir_J_per_m2": 0.95, "values_are": "means over the cells", "cells_without_a_result": 0, "barrier_standard_error_eV": 0.1, "barrier_standard_error_is": "from these cells' scatter", "chemical_potentials_against_the_elements_eV": {"Zn": -0.85, "Se": -0.85, "Sb": 0.0}, "cells": [{"contact_face": "(02-21)", "contact_strains_percent": [-0.1, -5.5], "area_angstrom2": 96.3, "formula": "Sb41Se54Zn49", "electron_barrier_eV": 1.12, "hole_barrier_eV": 1.17, "interface_energy_J_per_m2": 0.54, "rough_electron_barriers_at_the_semiconductors_upper_and_lower_faces_from_the_field_in_its_middle_eV": [1.27, 0.96], "k_mesh": [4, 2, 1], "largest_force_eV_per_angstrom": 0.075, "relaxation_settled": true, "thickest_mixed_layer_angstrom": 0.0, "contact_atoms": 41, "contact_atoms_over_3.6_angstrom_from_the_semiconductors": 34, "structure_from_the_learned_potential": {"lattice_angstrom": [[-8.015, 0.0, 0.0], [-4.007, -12.022, 0.0], [1.354, 2.926, 39.235]], "species": ["Sb", "Sb", "Sb", "Sb", "Sb", "Sb", "Sb", "Sb", "Sb", "Sb", "Sb", "Zn", "Se", "Se", "Se", "Se", "Se", "Se", "Zn", "Zn", "Zn", "Zn", "Zn", "Zn", "Se", "Se", "Se", "Se", "Se", "Se", "Zn", "Zn", "Zn", "Zn", "Zn", "Zn", "Se", "Se", "Se", "Se", "Se", "Se", "Zn", "Zn", "Zn", "Zn", "Zn", "Zn", "Se", "Se", "Se", "Se", "Se", "Se", "Zn", "Zn", "Zn", "Zn", "Zn", "Zn", "Se", "Se", "Se", "Se", "Se", "Se", "Zn", "Zn", "Zn", "Zn", "Zn", "Zn", "Se", "Se", "Se", "Se", "Se", "Se", "Zn", "Zn", "Zn", "Zn", "Zn", "Zn", "Se", "Se", "Se", "Se", "Se", "Se", "Zn", "Zn", "Zn", "Zn", "Zn", "Zn", "Se", "Se", "Se", "Se", "Se", "Se", "Zn", "Zn", "Zn", "Zn", "Zn", "Zn", "Se", "Se", "Se", "Se", "Se", "Se", "Sb", "Sb", "Sb", "Sb", "Sb", "Sb", "Sb", "Sb", "Sb", "Sb", "Sb", "Sb", "Sb", "Sb", "Sb", "Sb", "Sb", "Sb", "Sb", "Sb", "Sb", "Sb", "Sb", "Sb", "Sb", "Sb", "Sb", "Sb", "Sb", "Sb"], "cartesian_positions_angstrom": [[-3.252, -2.411, -16.269], [-8.593, -10.315, -16.194], [-1.944, -6.306, -16.271], [-3.72, -9.048, -15.112], [-5.191, -4.786, -15.043], [-6.451, -1.006, -15.136], [-6.15, -7.5, -14.514], [-0.874, 0.416, -14.577], [-7.691, -3.519, -14.42], [-3.383, -4.11, -12.77], [-8.477, -7.97, -12.735], [-0.201, 0.038, -11.923], [-3.95, -9.764, -11.362], [-3.98, -6.21, -11.354], [-4.065, -1.942, -11.452], [-8.072, -2.174, -11.326], [-7.952, -10.107, -11.374], [-8.017, -5.869, -11.304], [-6.04, -2.056, -9.955], [-5.944, -9.94, -9.925], [-5.979, -6.014, -9.913], [-2.088, -2.018, -9.941], [-9.988, -10.009, -9.921], [-10.034, -6.031, -9.858], [-6.03, -12.0, -8.554], [-6.016, -4.022, -8.503], [-5.992, -0.022, -8.551], [-9.986, -8.03, -8.471], [-5.988, -7.989, -8.475], [-2.033, -4.004, -8.497], [-8.012, -12.017, -7.096], [-0.001, -0.007, -7.131], [-7.993, -8.005, -7.055], [-8.03, -4.002, -7.088], [-3.981, -8.022, -7.06], [-4.02, -4.011, -7.068], [-8.015, -5.997, -5.661], [-8.016, -1.995, -5.683], [-4.007, -6.014, -5.659], [-4.009, -1.998, -5.673], [-8.012, -10.023, -5.667], [-4.006, -10.04, -5.678], [-6.011, -10.018, -4.25], [-6.011, -6.011, -4.25], [-10.018, -10.018, -4.25], [-2.004, -6.011, -4.25], [-2.004, -2.004, -4.25], [-6.011, -2.004, -4.25], [-6.011, -8.014, -2.834], [-6.011, -4.007, -2.834], [-10.018, -8.014, -2.834], [-2.004, -4.007, -2.834], [-2.004, 0.0, -2.834], [-6.011, 0.0, -2.834], [0.0, 0.0, -1.417], [-4.007, -8.014, -1.417], [-4.007, 0.0, -1.417], [-8.014, -8.014, -1.417], [-8.014, -4.007, -1.417], [-4.007, -4.007, -1.417], [-4.007, -10.018, 0.0], [-4.007, -6.011, 0.0], [-8.014, -10.018, 0.0], [-8.014, -6.011, 0.0], [-8.014, -2.004, 0.0], [-4.007, -2.004, 0.0], [-6.011, -2.004, 1.417], [-10.018, -10.018, 1.417], [-2.004, -2.004, 1.417], [-6.011, -10.018, 1.417], [-6.011, -6.011, 1.417], [-2.004, -6.011, 1.417], [-6.011, 0.0, 2.834], [-10.018, -8.014, 2.834], [-2.004, 0.0, 2.834], [-6.011, -8.014, 2.834], [-6.011, -4.007, 2.834], [-2.004, -4.007, 2.834], [-4.007, -4.007, 4.25], [-4.007, 0.0, 4.25], [-8.014, -4.007, 4.25], [0.0, 0.0, 4.25], [-4.007, -8.014, 4.25], [-8.014, -8.014, 4.25], [-4.005, -2.01, 5.663], [-8.011, -10.011, 5.665], [-8.022, -2.011, 5.655], [-4.019, -10.01, 5.659], [-4.008, -6.011, 5.68], [-8.013, -6.014, 5.682], [-6.018, -2.036, 7.06], [-10.025, -9.995, 7.059], [-2.002, -2.01, 7.082], [-6.012, -9.996, 7.093], [-10.019, -6.024, 7.105], [-6.008, -6.0, 7.106], [-6.048, -0.004, 8.42], [-6.02, -12.018, 8.474], [-1.976, -4.012, 8.513], [-10.026, -8.03, 8.537], [-6.001, -8.002, 8.543], [-6.006, -3.999, 8.542], [-8.058, -12.016, 9.816], [-8.017, -0.002, 9.867], [-3.957, -3.989, 9.927], [-8.01, -8.038, 9.956], [-4.005, -8.057, 9.985], [-8.024, -4.007, 9.978], [-4.177, -1.949, 11.284], [-8.258, -10.082, 11.282], [-3.938, -10.098, 11.388], [-4.081, -5.996, 11.366], [-7.884, -1.946, 11.35], [-7.832, -6.034, 11.392], [-6.133, -10.539, 12.751], [-2.051, -1.562, 12.742], [-1.952, -5.51, 12.794], [-2.808, -7.981, 14.538], [-9.504, -12.062, 14.587], [-4.298, -3.971, 14.581], [-5.276, -6.618, 15.235], [-3.891, -10.678, 15.352], [-6.674, -2.55, 15.291], [-1.774, -1.16, 16.387], [-8.505, -5.208, 16.289], [-7.181, -9.241, 16.37], [-9.557, -7.748, 17.119], [-2.883, -3.754, 17.07], [-8.227, -11.8, 17.157], [-4.678, -6.379, 18.065], [-6.019, -2.383, 18.222], [-11.353, -10.415, 18.191], [-5.77, -8.936, 18.88], [-7.116, -4.975, 18.829], [-0.445, -0.953, 18.961], [-8.626, -7.672, 20.52], [-1.989, -3.693, 20.44], [-7.288, -11.704, 20.43], [-9.695, -10.252, 21.256], [-3.062, -6.259, 21.288], [-4.439, -2.238, 20.985], [-4.917, -8.921, 22.142], [-6.185, -4.832, 22.197], [-7.48, -0.883, 22.175]]}, "structure_relaxed_in_r2scan": {"lattice_angstrom": [[-8.015, 0.0, 0.0], [-4.007, -12.022, 0.0], [1.422, 2.94, 39.255]], "species": ["Sb", "Sb", "Sb", "Sb", "Sb", "Sb", "Sb", "Sb", "Sb", "Sb", "Sb", "Zn", "Se", "Se", "Se", "Se", "Se", "Se", "Zn", "Zn", "Zn", "Zn", "Zn", "Zn", "Se", "Se", "Se", "Se", "Se", "Se", "Zn", "Zn", "Zn", "Zn", "Zn", "Zn", "Se", "Se", "Se", "Se", "Se", "Se", "Zn", "Zn", "Zn", "Zn", "Zn", "Zn", "Se", "Se", "Se", "Se", "Se", "Se", "Zn", "Zn", "Zn", "Zn", "Zn", "Zn", "Se", "Se", "Se", "Se", "Se", "Se", "Zn", "Zn", "Zn", "Zn", "Zn", "Zn", "Se", "Se", "Se", "Se", "Se", "Se", "Zn", "Zn", "Zn", "Zn", "Zn", "Zn", "Se", "Se", "Se", "Se", "Se", "Se", "Zn", "Zn", "Zn", "Zn", "Zn", "Zn", "Se", "Se", "Se", "Se", "Se", "Se", "Zn", "Zn", "Zn", "Zn", "Zn", "Zn", "Se", "Se", "Se", "Se", "Se", "Se", "Sb", "Sb", "Sb", "Sb", "Sb", "Sb", "Sb", "Sb", "Sb", "Sb", "Sb", "Sb", "Sb", "Sb", "Sb", "Sb", "Sb", "Sb", "Sb", "Sb", "Sb", "Sb", "Sb", "Sb", "Sb", "Sb", "Sb", "Sb", "Sb", "Sb"], "cartesian_positions_angstrom": [[-3.258, -2.413, -16.297], [-8.585, -10.318, -16.259], [-1.957, -6.322, -16.259], [-3.822, -9.066, -15.077], [-5.178, -4.748, -15.06], [-6.508, -0.969, -15.116], [-6.178, -7.466, -14.531], [-0.964, 0.386, -14.604], [-7.682, -3.506, -14.465], [-3.384, -4.08, -12.762], [-8.493, -7.995, -12.749], [-0.203, 0.034, -11.959], [-3.951, -9.77, -11.359], [-3.969, -6.181, -11.354], [-4.049, -1.937, -11.43], [-8.064, -2.174, -11.322], [-7.956, -10.113, -11.375], [-8.02, -5.895, -11.32], [-6.041, -2.055, -9.954], [-5.941, -9.936, -9.923], [-5.978, -6.014, -9.928], [-2.073, -2.015, -9.927], [-9.994, -10.015, -9.92], [-10.027, -6.031, -9.86], [-6.024, -11.995, -8.544], [-6.014, -4.025, -8.501], [-5.989, -0.024, -8.544], [-9.989, -8.033, -8.465], [-5.988, -7.985, -8.473], [-2.023, -4.006, -8.486], [-8.01, -12.016, -7.097], [0.003, -0.006, -7.129], [-7.993, -8.007, -7.056], [-8.022, -4.001, -7.086], [-3.984, -8.024, -7.062], [-4.018, -4.013, -7.07], [-8.013, -5.999, -5.661], [-8.014, -1.994, -5.681], [-4.006, -6.015, -5.659], [-4.008, -1.997, -5.674], [-8.011, -10.023, -5.667], [-4.005, -10.04, -5.676], [-6.011, -10.018, -4.25], [-6.011, -6.011, -4.25], [-10.018, -10.018, -4.25], [-2.004, -6.011, -4.25], [-2.004, -2.004, -4.25], [-6.011, -2.004, -4.25], [-6.011, -8.014, -2.834], [-6.011, -4.007, -2.834], [-10.018, -8.014, -2.834], [-2.004, -4.007, -2.834], [-2.004, 0.0, -2.834], [-6.011, 0.0, -2.834], [0.0, 0.0, -1.417], [-4.007, -8.014, -1.417], [-4.007, 0.0, -1.417], [-8.014, -8.014, -1.417], [-8.014, -4.007, -1.417], [-4.007, -4.007, -1.417], [-4.007, -10.018, 0.0], [-4.007, -6.011, 0.0], [-8.014, -10.018, 0.0], [-8.014, -6.011, 0.0], [-8.014, -2.004, 0.0], [-4.007, -2.004, 0.0], [-6.011, -2.004, 1.417], [-10.018, -10.018, 1.417], [-2.004, -2.004, 1.417], [-6.011, -10.018, 1.417], [-6.011, -6.011, 1.417], [-2.004, -6.011, 1.417], [-6.011, 0.0, 2.834], [-10.018, -8.014, 2.834], [-2.004, 0.0, 2.834], [-6.011, -8.014, 2.834], [-6.011, -4.007, 2.834], [-2.004, -4.007, 2.834], [-4.007, -4.007, 4.25], [-4.007, 0.0, 4.25], [-8.014, -4.007, 4.25], [0.0, 0.0, 4.25], [-4.007, -8.014, 4.25], [-8.014, -8.014, 4.25], [-4.001, -2.009, 5.656], [-8.006, -10.005, 5.664], [-8.017, -2.008, 5.65], [-4.01, -10.005, 5.66], [-4.0, -6.013, 5.676], [-8.011, -6.016, 5.677], [-6.011, -2.02, 7.056], [-10.016, -9.978, 7.068], [-1.998, -2.01, 7.074], [-6.006, -9.975, 7.094], [-10.013, -6.028, 7.11], [-6.004, -6.009, 7.1], [-6.028, 0.008, 8.413], [-6.017, -12.008, 8.445], [-1.972, -4.008, 8.495], [-10.013, -8.025, 8.557], [-5.994, -7.989, 8.556], [-5.998, -3.995, 8.503], [-8.037, -11.993, 9.817], [-8.017, 0.017, 9.834], [-3.968, -4.003, 9.904], [-7.999, -8.013, 9.989], [-3.996, -8.02, 10.009], [-8.004, -4.023, 9.944], [-4.144, -1.95, 11.262], [-8.19, -10.076, 11.323], [-3.941, -10.1, 11.377], [-4.069, -5.96, 11.391], [-7.866, -1.944, 11.294], [-7.835, -5.996, 11.412], [-6.086, -10.606, 12.777], [-2.01, -1.71, 12.711], [-1.941, -5.34, 12.782], [-2.837, -7.982, 14.462], [-9.578, -12.101, 14.62], [-4.349, -4.011, 14.692], [-5.284, -6.664, 15.257], [-3.886, -10.633, 15.427], [-6.754, -2.601, 15.249], [-1.838, -1.21, 16.394], [-8.57, -5.206, 16.331], [-7.214, -9.303, 16.303], [-9.573, -7.79, 17.028], [-2.916, -3.762, 17.204], [-8.258, -11.825, 17.174], [-4.725, -6.427, 18.103], [-6.044, -2.404, 18.167], [-11.377, -10.407, 18.27], [-5.819, -8.992, 18.838], [-7.13, -4.987, 18.836], [-0.464, -0.978, 18.936], [-8.63, -7.672, 20.54], [-1.996, -3.678, 20.475], [-7.316, -11.748, 20.456], [-9.671, -10.247, 21.29], [-3.036, -6.256, 21.323], [-4.485, -2.275, 20.963], [-4.884, -8.913, 22.065], [-6.156, -4.806, 22.188], [-7.448, -0.897, 22.162]]}}, {"contact_face": "(01-12)", "contact_strains_percent": [3.2, -2.7], "area_angstrom2": 80.3, "formula": "Sb40Se35Zn34", "electron_barrier_eV": 1.5, "hole_barrier_eV": 0.79, "interface_energy_J_per_m2": 0.74, "k_mesh": [4, 4, 1], "largest_force_eV_per_angstrom": 0.07, "relaxation_settled": true, "thickest_mixed_layer_angstrom": 0.0, "contact_atoms": 40, "contact_atoms_over_3.6_angstrom_from_the_semiconductors": 27, "structure_from_the_learned_potential": {"lattice_angstrom": [[4.007, 8.015, 0.0], [-8.015, 4.007, 0.0], [-4.275, 2.584, 35.763]], "species": ["Sb", "Sb", "Sb", "Sb", "Sb", "Sb", "Sb", "Sb", "Zn", "Zn", "Se", "Se", "Se", "Se", "Se", "Zn", "Zn", "Zn", "Zn", "Zn", "Se", "Se", "Se", "Se", "Se", "Zn", "Zn", "Zn", "Zn", "Zn", "Se", "Se", "Se", "Se", "Se", "Zn", "Zn", "Zn", "Zn", "Zn", "Se", "Se", "Se", "Se", "Se", "Zn", "Zn", "Zn", "Zn", "Zn", "Se", "Se", "Se", "Se", "Se", "Zn", "Zn", "Zn", "Zn", "Zn", "Se", "Se", "Se", "Se", "Se", "Zn", "Zn", "Zn", "Zn", "Zn", "Se", "Se", "Se", "Se", "Se", "Zn", "Zn", "Sb", "Sb", "Sb", "Sb", "Sb", "Sb", "Sb", "Sb", "Sb", "Sb", "Sb", "Sb", "Sb", "Sb", "Sb", "Sb", "Sb", "Sb", "Sb", "Sb", "Sb", "Sb", "Sb", "Sb", "Sb", "Sb", "Sb", "Sb", "Sb", "Sb", "Sb", "Sb"], "cartesian_positions_angstrom": [[-4.242, 7.762, -11.914], [-6.208, 3.675, -11.89], [-2.225, 1.723, -11.712], [-0.104, 5.688, -11.545], [-1.522, 8.849, -11.827], [-3.543, 4.906, -11.797], [0.458, 2.812, -11.649], [2.416, 6.995, -10.795], [-1.776, 5.893, -9.406], [-6.415, 6.193, -9.285], [1.999, 8.213, -8.506], [-6.011, 3.981, -8.596], [-2.037, 8.1, -8.613], [-1.979, 3.782, -8.447], [2.002, 4.303, -8.41], [4.038, 7.967, -7.133], [-0.08, 7.992, -7.145], [-4.002, 4.013, -7.111], [-3.996, 8.006, -7.087], [-0.013, 4.023, -7.017], [-0.011, 9.998, -5.691], [-4.008, 6.005, -5.667], [-3.994, 10.019, -5.66], [0.005, 1.963, -5.661], [-0.009, 6.046, -5.644], [2.004, 6.011, -4.25], [-2.004, 2.004, -4.25], [-2.004, 6.011, -4.25], [-2.004, 10.018, -4.25], [-6.011, 6.011, -4.25], [2.004, 8.014, -2.834], [-2.004, 4.007, -2.834], [-2.004, 8.014, -2.834], [-6.011, 4.007, -2.834], [-6.011, 8.014, -2.834], [-4.007, 8.014, -1.417], [0.0, 0.0, -1.417], [0.0, 4.007, -1.417], [0.0, 8.014, -1.417], [-4.007, 4.007, -1.417], [-4.007, 10.018, 0.0], [0.0, 2.004, 0.0], [0.0, 6.011, 0.0], [0.0, 10.018, 0.0], [-4.007, 6.011, 0.0], [-2.004, 6.011, 1.417], [-2.004, 10.018, 1.417], [-6.011, 6.011, 1.417], [2.004, 6.011, 1.417], [-2.004, 2.004, 1.417], [-2.004, 8.014, 2.834], [-6.011, 4.007, 2.834], [-6.011, 8.014, 2.834], [2.004, 8.014, 2.834], [-2.004, 4.007, 2.834], [0.0, 4.007, 4.25], [0.0, 8.014, 4.25], [-4.007, 4.007, 4.25], [-4.007, 8.014, 4.25], [0.0, 0.0, 4.25], [0.005, 6.012, 5.66], [-0.006, 10.017, 5.682], [-4.053, 5.998, 5.642], [-3.963, 10.034, 5.652], [0.005, 1.998, 5.687], [2.049, 6.046, 7.054], [-2.045, 5.965, 7.03], [-2.006, 2.009, 7.115], [-6.016, 6.09, 7.143], [-1.987, 9.936, 7.143], [-5.784, 8.08, 8.491], [-2.247, 7.937, 8.482], [-6.014, 4.0, 8.537], [-2.165, 4.019, 8.521], [2.109, 8.014, 8.544], [0.036, 4.261, 9.24], [-0.084, 7.698, 9.312], [0.048, 6.007, 11.547], [-5.934, 4.053, 11.138], [-4.023, 8.06, 11.776], [-1.978, 2.029, 11.78], [0.699, 3.076, 11.77], [2.75, 7.22, 11.778], [-1.323, 9.169, 11.684], [-3.204, 5.251, 11.657], [-0.378, 6.254, 14.726], [-4.377, 8.23, 14.725], [-2.372, 2.258, 14.668], [-6.394, 4.238, 14.825], [-1.054, 9.131, 14.561], [2.937, 7.063, 14.698], [-3.094, 5.106, 14.566], [0.917, 3.1, 14.766], [-3.553, 5.368, 17.954], [0.47, 3.337, 17.855], [-1.574, 9.32, 18.002], [2.445, 7.344, 17.874], [-4.257, 8.174, 18.012], [-0.234, 6.18, 17.684], [-6.23, 4.182, 17.734], [-2.183, 2.161, 17.81], [-6.635, 4.357, 21.163], [-2.65, 2.381, 20.925], [-4.638, 8.393, 21.104], [-0.675, 6.389, 20.989], [-7.336, 7.24, 21.058], [-3.371, 5.221, 20.941], [-5.332, 11.237, 21.002], [-1.336, 9.26, 20.885]]}, "structure_relaxed_in_r2scan": {"lattice_angstrom": [[4.007, 8.015, 0.0], [-8.015, 4.007, 0.0], [-4.293, 2.562, 35.73]], "species": ["Sb", "Sb", "Sb", "Sb", "Sb", "Sb", "Sb", "Sb", "Zn", "Zn", "Se", "Se", "Se", "Se", "Se", "Zn", "Zn", "Zn", "Zn", "Zn", "Se", "Se", "Se", "Se", "Se", "Zn", "Zn", "Zn", "Zn", "Zn", "Se", "Se", "Se", "Se", "Se", "Zn", "Zn", "Zn", "Zn", "Zn", "Se", "Se", "Se", "Se", "Se", "Zn", "Zn", "Zn", "Zn", "Zn", "Se", "Se", "Se", "Se", "Se", "Zn", "Zn", "Zn", "Zn", "Zn", "Se", "Se", "Se", "Se", "Se", "Zn", "Zn", "Zn", "Zn", "Zn", "Se", "Se", "Se", "Se", "Se", "Zn", "Zn", "Sb", "Sb", "Sb", "Sb", "Sb", "Sb", "Sb", "Sb", "Sb", "Sb", "Sb", "Sb", "Sb", "Sb", "Sb", "Sb", "Sb", "Sb", "Sb", "Sb", "Sb", "Sb", "Sb", "Sb", "Sb", "Sb", "Sb", "Sb", "Sb", "Sb", "Sb", "Sb"], "cartesian_positions_angstrom": [[-4.242, 7.82, -11.95], [-6.238, 3.71, -11.913], [-2.245, 1.723, -11.667], [-0.101, 5.655, -11.538], [-1.54, 8.904, -11.822], [-3.608, 4.962, -11.745], [0.458, 2.793, -11.65], [2.432, 6.998, -10.811], [-1.876, 5.899, -9.337], [-6.378, 6.18, -9.222], [2.002, 8.182, -8.514], [-6.009, 3.967, -8.564], [-2.043, 8.115, -8.609], [-1.97, 3.764, -8.456], [2.004, 4.322, -8.43], [4.037, 7.97, -7.109], [-0.079, 7.988, -7.142], [-3.995, 4.009, -7.098], [-4.008, 8.01, -7.077], [-0.007, 4.025, -7.019], [-0.006, 9.993, -5.69], [-4.005, 6.007, -5.669], [-3.994, 10.015, -5.653], [0.003, 1.972, -5.663], [-0.009, 6.043, -5.648], [2.004, 6.011, -4.25], [-2.004, 2.004, -4.25], [-2.004, 6.011, -4.25], [-2.004, 10.018, -4.25], [-6.011, 6.011, -4.25], [2.004, 8.014, -2.834], [-2.004, 4.007, -2.834], [-2.004, 8.014, -2.834], [-6.011, 4.007, -2.834], [-6.011, 8.014, -2.834], [-4.007, 8.014, -1.417], [0.0, 0.0, -1.417], [0.0, 4.007, -1.417], [0.0, 8.014, -1.417], [-4.007, 4.007, -1.417], [-4.007, 10.018, 0.0], [0.0, 2.004, 0.0], [0.0, 6.011, 0.0], [0.0, 10.018, 0.0], [-4.007, 6.011, 0.0], [-2.004, 6.011, 1.417], [-2.004, 10.018, 1.417], [-6.011, 6.011, 1.417], [2.004, 6.011, 1.417], [-2.004, 2.004, 1.417], [-2.004, 8.014, 2.834], [-6.011, 4.007, 2.834], [-6.011, 8.014, 2.834], [2.004, 8.014, 2.834], [-2.004, 4.007, 2.834], [0.0, 4.007, 4.25], [0.0, 8.014, 4.25], [-4.007, 4.007, 4.25], [-4.007, 8.014, 4.25], [0.0, 0.0, 4.25], [-0.003, 6.01, 5.668], [-0.018, 10.016, 5.676], [-4.059, 6.0, 5.64], [-3.974, 10.033, 5.659], [0.006, 2.0, 5.691], [2.037, 6.056, 7.059], [-2.058, 5.967, 7.026], [-2.02, 1.998, 7.092], [-6.011, 6.079, 7.144], [-1.992, 9.934, 7.139], [-5.792, 8.076, 8.508], [-2.276, 7.933, 8.489], [-6.092, 3.994, 8.544], [-2.214, 4.01, 8.51], [2.089, 8.026, 8.544], [0.002, 4.194, 9.11], [-0.103, 7.784, 9.294], [0.105, 5.983, 11.584], [-5.915, 4.082, 11.136], [-3.948, 8.043, 11.742], [-1.927, 2.016, 11.762], [0.739, 3.102, 11.831], [2.79, 7.193, 11.796], [-1.268, 9.232, 11.664], [-3.19, 5.252, 11.68], [-0.348, 6.286, 14.636], [-4.335, 8.226, 14.734], [-2.317, 2.276, 14.648], [-6.376, 4.237, 14.832], [-1.023, 9.168, 14.527], [2.939, 7.074, 14.699], [-3.077, 5.131, 14.591], [0.941, 3.104, 14.799], [-3.519, 5.351, 17.891], [0.486, 3.341, 17.896], [-1.505, 9.318, 17.952], [2.474, 7.348, 17.866], [-4.193, 8.129, 17.864], [-0.2, 6.188, 17.679], [-6.225, 4.183, 17.725], [-2.162, 2.16, 17.767], [-6.662, 4.349, 21.186], [-2.645, 2.409, 20.91], [-4.635, 8.375, 21.227], [-0.662, 6.407, 20.9], [-7.351, 7.232, 21.099], [-3.388, 5.269, 20.986], [-5.371, 11.226, 21.018], [-1.334, 9.273, 20.835]]}}, {"contact_face": "(11-20)", "contact_strains_percent": [6.6, 3.7], "area_angstrom2": 96.3, "formula": "Sb38Se54Zn48", "electron_barrier_eV": 1.17, "hole_barrier_eV": 1.12, "interface_energy_J_per_m2": 0.64, "k_mesh": [4, 2, 1], "largest_force_eV_per_angstrom": 0.099, "relaxation_settled": true, "thickest_mixed_layer_angstrom": 0.0, "contact_atoms": 38, "contact_atoms_over_3.6_angstrom_from_the_semiconductors": 31, "structure_from_the_learned_potential": {"lattice_angstrom": [[8.015, 0.0, 0.0], [0.0, 12.022, 0.0], [0.91, -2.888, 38.794]], "species": ["Sb", "Sb", "Sb", "Sb", "Sb", "Sb", "Sb", "Sb", "Sb", "Sb", "Sb", "Se", "Se", "Se", "Se", "Se", "Se", "Zn", "Zn", "Zn", "Zn", "Zn", "Zn", "Se", "Se", "Se", "Se", "Se", "Se", "Zn", "Zn", "Zn", "Zn", "Zn", "Zn", "Se", "Se", "Se", "Se", "Se", "Se", "Zn", "Zn", "Zn", "Zn", "Zn", "Zn", "Se", "Se", "Se", "Se", "Se", "Se", "Zn", "Zn", "Zn", "Zn", "Zn", "Zn", "Se", "Se", "Se", "Se", "Se", "Se", "Zn", "Zn", "Zn", "Zn", "Zn", "Zn", "Se", "Se", "Se", "Se", "Se", "Se", "Zn", "Zn", "Zn", "Zn", "Zn", "Zn", "Se", "Se", "Se", "Se", "Se", "Se", "Zn", "Zn", "Zn", "Zn", "Zn", "Zn", "Se", "Se", "Se", "Se", "Se", "Se", "Zn", "Zn", "Zn", "Zn", "Zn", "Zn", "Se", "Se", "Se", "Se", "Se", "Se", "Sb", "Sb", "Sb", "Sb", "Sb", "Sb", "Sb", "Sb", "Sb", "Sb", "Sb", "Sb", "Sb", "Sb", "Sb", "Sb", "Sb", "Sb", "Sb", "Sb", "Sb", "Sb", "Sb", "Sb", "Sb", "Sb", "Sb"], "cartesian_positions_angstrom": [[1.289, 2.245, -15.517], [3.98, 5.917, -15.708], [6.906, 3.843, -15.878], [4.448, 0.461, -15.358], [6.361, 10.302, -15.215], [1.27, 6.618, -15.167], [2.152, 9.357, -14.796], [4.602, 8.69, -13.417], [0.412, 11.297, -13.387], [3.457, 4.07, -12.79], [0.47, 4.059, -12.698], [4.073, 10.382, -11.449], [3.901, 6.134, -11.253], [0.027, 9.678, -11.384], [3.944, 1.901, -11.369], [0.011, 6.181, -11.256], [8.032, 1.875, -11.278], [6.016, 10.072, -9.993], [2.066, 9.967, -10.031], [5.987, 5.948, -9.923], [5.95, 2.09, -9.953], [1.946, 6.003, -9.781], [2.025, 1.973, -9.859], [6.007, 8.038, -8.569], [6.028, 0.036, -8.552], [5.99, 4.01, -8.463], [2.026, 11.948, -8.528], [2.022, 8.057, -8.478], [1.988, 3.973, -8.448], [7.996, 8.037, -7.103], [4.039, 8.03, -7.086], [4.032, 12.008, -7.106], [8.025, 12.014, -7.112], [8.0, 4.0, -7.052], [3.993, 4.002, -7.049], [4.008, 1.981, -5.666], [4.009, 6.024, -5.666], [4.016, 10.023, -5.665], [-0.001, 1.984, -5.666], [-0.004, 6.029, -5.674], [-0.007, 10.025, -5.672], [6.011, 10.018, -4.25], [6.011, 2.004, -4.25], [6.011, 6.011, -4.25], [2.004, 10.018, -4.25], [2.004, 2.004, -4.25], [2.004, 6.011, -4.25], [6.011, 12.022, -2.834], [6.011, 4.007, -2.834], [6.011, 8.014, -2.834], [2.004, 12.022, -2.834], [2.004, 4.007, -2.834], [2.004, 8.014, -2.834], [0.0, 8.014, -1.417], [0.0, 0.0, -1.417], [0.0, 4.007, -1.417], [4.007, 8.014, -1.417], [4.007, 0.0, -1.417], [4.007, 4.007, -1.417], [0.0, 10.018, 0.0], [0.0, 2.004, 0.0], [0.0, 6.011, 0.0], [4.007, 10.018, 0.0], [4.007, 2.004, 0.0], [4.007, 6.011, 0.0], [2.004, 6.011, 1.417], [2.004, 10.018, 1.417], [2.004, 2.004, 1.417], [6.011, 6.011, 1.417], [6.011, 10.018, 1.417], [6.011, 2.004, 1.417], [2.004, 8.014, 2.834], [2.004, 12.022, 2.834], [2.004, 4.007, 2.834], [6.011, 8.014, 2.834], [6.011, 12.022, 2.834], [6.011, 4.007, 2.834], [4.007, 4.007, 4.25], [4.007, 8.014, 4.25], [4.007, 0.0, 4.25], [0.0, 4.007, 4.25], [0.0, 8.014, 4.25], [0.0, 0.0, 4.25], [4.0, 6.017, 5.666], [3.999, 10.017, 5.68], [4.008, 1.999, 5.659], [0.003, 6.017, 5.663], [0.014, 10.018, 5.676], [-0.007, 1.999, 5.658], [2.0, 1.986, 7.062], [6.011, 6.004, 7.07], [6.008, 1.995, 7.08], [6.016, 10.029, 7.08], [2.0, 6.05, 7.091], [2.005, 10.015, 7.126], [1.972, 4.006, 8.444], [5.987, 4.001, 8.478], [2.012, 12.039, 8.534], [6.031, 8.011, 8.48], [6.024, 12.022, 8.507], [2.011, 8.019, 8.582], [3.966, 3.998, 9.851], [-0.02, 3.994, 9.868], [4.044, -0.005, 9.942], [8.005, 12.032, 9.949], [4.1, 7.997, 9.947], [7.955, 7.994, 9.974], [0.106, 2.047, 11.361], [3.824, 2.041, 11.328], [0.082, 5.949, 11.342], [3.804, 5.964, 11.307], [3.948, 10.005, 11.365], [0.182, 10.017, 11.372], [5.953, 2.44, 12.763], [6.08, 10.626, 12.745], [5.916, 5.503, 12.736], [8.575, 7.309, 14.73], [2.732, 10.857, 15.027], [5.932, 8.431, 14.63], [8.557, 0.609, 15.588], [3.566, 4.789, 15.238], [5.651, 3.152, 16.334], [6.653, 10.581, 16.739], [1.687, 3.721, 17.14], [3.981, 6.982, 17.276], [7.531, 5.572, 16.786], [1.726, 8.84, 16.968], [4.348, 0.3, 16.877], [2.56, 10.983, 19.124], [5.005, 3.226, 19.191], [7.929, 7.121, 19.286], [2.908, 5.202, 19.345], [5.643, 8.827, 19.044], [8.295, 0.555, 18.502], [6.298, 11.159, 21.175], [0.909, 2.943, 21.039], [3.973, 7.838, 21.563], [6.625, 4.785, 21.016], [1.461, 9.321, 21.357], [3.85, 0.794, 21.324]]}, "structure_relaxed_in_r2scan": {"lattice_angstrom": [[8.015, 0.0, 0.0], [0.0, 12.022, 0.0], [0.935, -2.892, 38.865]], "species": ["Sb", "Sb", "Sb", "Sb", "Sb", "Sb", "Sb", "Sb", "Sb", "Sb", "Sb", "Se", "Se", "Se", "Se", "Se", "Se", "Zn", "Zn", "Zn", "Zn", "Zn", "Zn", "Se", "Se", "Se", "Se", "Se", "Se", "Zn", "Zn", "Zn", "Zn", "Zn", "Zn", "Se", "Se", "Se", "Se", "Se", "Se", "Zn", "Zn", "Zn", "Zn", "Zn", "Zn", "Se", "Se", "Se", "Se", "Se", "Se", "Zn", "Zn", "Zn", "Zn", "Zn", "Zn", "Se", "Se", "Se", "Se", "Se", "Se", "Zn", "Zn", "Zn", "Zn", "Zn", "Zn", "Se", "Se", "Se", "Se", "Se", "Se", "Zn", "Zn", "Zn", "Zn", "Zn", "Zn", "Se", "Se", "Se", "Se", "Se", "Se", "Zn", "Zn", "Zn", "Zn", "Zn", "Zn", "Se", "Se", "Se", "Se", "Se", "Se", "Zn", "Zn", "Zn", "Zn", "Zn", "Zn", "Se", "Se", "Se", "Se", "Se", "Se", "Sb", "Sb", "Sb", "Sb", "Sb", "Sb", "Sb", "Sb", "Sb", "Sb", "Sb", "Sb", "Sb", "Sb", "Sb", "Sb", "Sb", "Sb", "Sb", "Sb", "Sb", "Sb", "Sb", "Sb", "Sb", "Sb", "Sb"], "cartesian_positions_angstrom": [[1.298, 2.3, -15.57], [3.973, 5.903, -15.745], [6.94, 3.889, -15.952], [4.487, 0.498, -15.435], [6.322, 10.319, -15.209], [1.26, 6.612, -15.176], [2.109, 9.367, -14.863], [4.558, 8.733, -13.434], [0.402, 11.257, -13.393], [3.503, 4.058, -12.782], [0.474, 4.044, -12.733], [4.064, 10.383, -11.444], [3.901, 6.111, -11.241], [0.02, 9.66, -11.376], [3.94, 1.919, -11.346], [0.02, 6.142, -11.258], [8.045, 1.9, -11.262], [6.016, 10.071, -9.996], [2.06, 9.962, -10.033], [5.994, 5.945, -9.913], [5.961, 2.094, -9.944], [1.945, 5.998, -9.769], [2.025, 1.972, -9.828], [6.006, 8.035, -8.564], [6.026, 0.034, -8.547], [5.989, 4.01, -8.446], [2.027, 11.939, -8.514], [2.021, 8.055, -8.468], [1.988, 3.974, -8.424], [7.992, 8.035, -7.105], [4.041, 8.031, -7.087], [4.032, 12.007, -7.104], [8.023, 12.008, -7.112], [7.998, 3.998, -7.041], [3.991, 4.004, -7.037], [4.008, 1.981, -5.662], [4.01, 6.027, -5.662], [4.018, 10.022, -5.663], [-0.001, 1.979, -5.663], [-0.004, 6.03, -5.67], [-0.007, 10.022, -5.669], [6.011, 10.018, -4.25], [6.011, 2.004, -4.25], [6.011, 6.011, -4.25], [2.004, 10.018, -4.25], [2.004, 2.004, -4.25], [2.004, 6.011, -4.25], [6.011, 12.022, -2.834], [6.011, 4.007, -2.834], [6.011, 8.014, -2.834], [2.004, 12.022, -2.834], [2.004, 4.007, -2.834], [2.004, 8.014, -2.834], [0.0, 8.014, -1.417], [0.0, 0.0, -1.417], [0.0, 4.007, -1.417], [4.007, 8.014, -1.417], [4.007, 0.0, -1.417], [4.007, 4.007, -1.417], [0.0, 10.018, 0.0], [0.0, 2.004, 0.0], [0.0, 6.011, 0.0], [4.007, 10.018, 0.0], [4.007, 2.004, 0.0], [4.007, 6.011, 0.0], [2.004, 6.011, 1.417], [2.004, 10.018, 1.417], [2.004, 2.004, 1.417], [6.011, 6.011, 1.417], [6.011, 10.018, 1.417], [6.011, 2.004, 1.417], [2.004, 8.014, 2.834], [2.004, 12.022, 2.834], [2.004, 4.007, 2.834], [6.011, 8.014, 2.834], [6.011, 12.022, 2.834], [6.011, 4.007, 2.834], [4.007, 4.007, 4.25], [4.007, 8.014, 4.25], [4.007, 0.0, 4.25], [0.0, 4.007, 4.25], [0.0, 8.014, 4.25], [0.0, 0.0, 4.25], [3.998, 6.018, 5.664], [3.998, 10.015, 5.68], [4.006, 1.994, 5.653], [0.005, 6.018, 5.66], [0.016, 10.015, 5.678], [-0.006, 1.994, 5.653], [2.0, 1.972, 7.056], [6.01, 5.999, 7.061], [6.007, 1.981, 7.067], [6.016, 10.023, 7.076], [2.0, 6.052, 7.09], [2.006, 9.999, 7.131], [1.972, 3.997, 8.415], [5.981, 3.988, 8.444], [2.018, 12.027, 8.527], [6.028, 8.004, 8.474], [6.026, 12.015, 8.501], [2.009, 8.008, 8.591], [3.963, 3.975, 9.823], [-0.024, 3.966, 9.826], [4.045, -0.02, 9.941], [8.012, 12.015, 9.939], [4.103, 7.978, 9.954], [7.946, 7.976, 9.975], [0.112, 2.038, 11.334], [3.84, 2.031, 11.318], [0.044, 5.899, 11.31], [3.83, 5.925, 11.296], [3.972, 9.994, 11.375], [0.18, 10.007, 11.383], [5.968, 2.402, 12.745], [6.093, 10.657, 12.746], [5.921, 5.446, 12.746], [8.505, 7.341, 14.74], [2.701, 10.893, 15.062], [5.971, 8.609, 14.793], [8.577, 0.668, 15.623], [3.432, 4.605, 15.244], [5.597, 3.128, 16.298], [6.717, 10.641, 16.813], [1.573, 3.726, 17.221], [4.03, 6.968, 17.179], [7.432, 5.643, 16.819], [1.706, 8.82, 17.002], [4.342, 0.306, 16.906], [2.565, 10.949, 19.098], [5.001, 3.242, 19.204], [7.898, 7.18, 19.278], [2.939, 5.221, 19.32], [5.617, 8.827, 19.034], [8.37, 0.603, 18.565], [6.36, 11.225, 21.168], [0.952, 3.046, 21.094], [4.049, 7.87, 21.553], [6.599, 4.787, 21.086], [1.538, 9.362, 21.372], [3.904, 0.867, 21.314]]}}, {"contact_face": "(10-11)", "contact_strains_percent": [4.9, 1.2], "area_angstrom2": 112.4, "formula": "Sb49Se56Zn53", "electron_barrier_eV": 1.49, "hole_barrier_eV": 0.8, "interface_energy_J_per_m2": 0.83, "rough_electron_barriers_at_the_semiconductors_upper_and_lower_faces_from_the_field_in_its_middle_eV": [1.73, 1.26], "k_mesh": [4, 2, 1], "largest_force_eV_per_angstrom": 0.079, "relaxation_settled": true, "thickest_mixed_layer_angstrom": 0.0, "contact_atoms": 49, "contact_atoms_over_3.6_angstrom_from_the_semiconductors": 37, "structure_from_the_learned_potential": {"lattice_angstrom": [[4.007, 8.015, 0.0], [-12.022, 4.007, 0.0], [-2.477, 4.751, 36.931]], "species": ["Sb", "Sb", "Sb", "Sb", "Sb", "Sb", "Sb", "Sb", "Sb", "Sb", "Sb", "Sb", "Se", "Se", "Se", "Se", "Se", "Se", "Se", "Zn", "Zn", "Zn", "Zn", "Zn", "Zn", "Zn", "Se", "Se", "Se", "Se", "Se", "Se", "Se", "Zn", "Zn", "Zn", "Zn", "Zn", "Zn", "Zn", "Se", "Se", "Se", "Se", "Se", "Se", "Se", "Zn", "Zn", "Zn", "Zn", "Zn", "Zn", "Zn", "Se", "Se", "Se", "Se", "Se", "Se", "Se", "Zn", "Zn", "Zn", "Zn", "Zn", "Zn", "Zn", "Se", "Se", "Se", "Se", "Se", "Se", "Se", "Zn", "Zn", "Zn", "Zn", "Zn", "Zn", "Zn", "Se", "Se", "Se", "Se", "Se", "Se", "Se", "Zn", "Zn", "Zn", "Zn", "Zn", "Zn", "Zn", "Se", "Se", "Se", "Se", "Se", "Se", "Se", "Zn", "Zn", "Zn", "Zn", "Zn", "Zn", "Zn", "Se", "Se", "Se", "Se", "Se", "Se", "Se", "Zn", "Zn", "Zn", "Zn", "Sb", "Sb", "Sb", "Sb", "Sb", "Sb", "Sb", "Sb", "Sb", "Sb", "Sb", "Sb", "Sb", "Sb", "Sb", "Sb", "Sb", "Sb", "Sb", "Sb", "Sb", "Sb", "Sb", "Sb", "Sb", "Sb", "Sb", "Sb", "Sb", "Sb", "Sb", "Sb", "Sb", "Sb", "Sb", "Sb", "Sb"], "cartesian_positions_angstrom": [[-8.16, 9.033, -14.963], [-3.76, 9.0, -15.102], [0.612, 9.129, -14.834], [-5.797, 5.259, -14.883], [-1.301, 5.214, -14.791], [-10.491, 4.939, -14.64], [-1.616, 7.977, -13.453], [-5.913, 7.868, -13.51], [3.333, 7.993, -12.963], [-3.698, 4.099, -13.141], [-8.053, 3.96, -13.132], [0.757, 4.291, -13.008], [-8.075, 6.059, -11.478], [-3.934, 6.097, -11.397], [-0.137, 2.089, -11.346], [-4.093, 1.958, -11.304], [-4.007, 9.935, -11.308], [0.142, 6.136, -11.283], [-7.97, 9.985, -11.333], [-6.028, 5.932, -10.037], [-9.998, 5.93, -9.966], [-1.974, 5.958, -9.937], [-2.18, 2.048, -9.854], [-6.042, 2.067, -9.883], [-5.976, 10.079, -9.914], [2.12, 6.021, -9.848], [-6.014, 7.978, -8.603], [-2.001, 8.0, -8.542], [2.006, 8.039, -8.475], [-9.996, 7.961, -8.541], [-6.018, 4.048, -8.48], [-10.033, 4.02, -8.471], [-1.987, 4.022, -8.462], [-4.021, 8.002, -7.13], [-0.021, 8.015, -7.08], [-7.981, 7.988, -7.115], [-4.013, 4.032, -7.065], [-8.014, 4.021, -7.064], [0.04, 4.002, -7.079], [-0.009, 0.008, -7.05], [0.003, 2.011, -5.658], [0.005, 6.009, -5.676], [-8.012, 6.019, -5.662], [-8.014, 9.995, -5.689], [-4.012, 2.009, -5.676], [-4.01, 6.031, -5.668], [-4.012, 10.003, -5.693], [-6.011, 10.018, -4.25], [-10.018, 6.011, -4.25], [-6.011, 2.004, -4.25], [-6.011, 6.011, -4.25], [2.004, 6.011, -4.25], [-2.004, 2.004, -4.25], [-2.004, 6.011, -4.25], [-10.018, 4.007, -2.834], [-10.018, 8.014, -2.834], [-6.011, 4.007, -2.834], [-6.011, 8.014, -2.834], [2.004, 8.014, -2.834], [-2.004, 4.007, -2.834], [-2.004, 8.014, -2.834], [-4.007, 8.014, -1.417], [-8.014, 4.007, -1.417], [0.0, 8.014, -1.417], [-4.007, 4.007, -1.417], [-8.014, 8.014, -1.417], [0.0, 0.0, -1.417], [0.0, 4.007, -1.417], [-4.007, 10.018, 0.0], [-8.014, 6.011, 0.0], [-4.007, 2.004, 0.0], [-4.007, 6.011, 0.0], [-8.014, 10.018, 0.0], [0.0, 2.004, 0.0], [0.0, 6.011, 0.0], [-2.004, 6.011, 1.417], [-2.004, 10.018, 1.417], [2.004, 6.011, 1.417], [-2.004, 2.004, 1.417], [-6.011, 6.011, 1.417], [-6.011, 10.018, 1.417], [-10.018, 6.011, 1.417], [-2.004, 8.014, 2.834], [-6.011, 4.007, 2.834], [2.004, 8.014, 2.834], [-2.004, 4.007, 2.834], [-6.011, 8.014, 2.834], [-10.018, 4.007, 2.834], [-10.018, 8.014, 2.834], [0.0, 4.007, 4.25], [0.0, 8.014, 4.25], [-8.014, 8.014, 4.25], [0.0, 0.0, 4.25], [-4.007, 4.007, 4.25], [-4.007, 8.014, 4.25], [-8.014, 4.007, 4.25], [0.034, 6.018, 5.651], [-4.016, 1.994, 5.654], [-8.001, 10.023, 5.66], [-0.018, 1.998, 5.674], [-4.056, 6.014, 5.652], [-3.987, 10.005, 5.641], [-8.026, 6.021, 5.667], [-2.017, 6.145, 6.992], [-5.983, 9.996, 7.086], [2.046, 6.119, 7.113], [-2.034, 1.881, 7.088], [-1.999, 9.975, 7.123], [-10.03, 5.961, 7.11], [-6.048, 6.006, 7.158], [-2.088, 4.053, 8.35], [1.983, 4.057, 8.469], [-9.793, 3.954, 8.503], [-6.218, 3.952, 8.51], [-6.088, 8.036, 8.56], [-1.81, 7.986, 8.534], [1.897, 8.017, 8.654], [-11.924, 4.22, 9.441], [-4.151, 4.374, 9.533], [-3.928, 8.014, 9.611], [-0.106, 4.239, 9.689], [-8.467, 6.651, 10.718], [0.709, 2.184, 11.162], [-4.752, 6.061, 11.471], [-8.123, 9.45, 11.566], [-3.461, 9.964, 11.492], [-0.501, 6.131, 11.614], [-2.894, 2.324, 11.737], [-7.46, 4.931, 13.017], [-1.152, 9.031, 13.023], [-2.713, 4.951, 13.107], [-0.774, 1.199, 13.364], [-5.686, 9.008, 13.174], [1.535, 5.12, 13.359], [-5.16, 3.327, 15.037], [1.25, 7.339, 15.23], [-5.48, 11.411, 14.77], [-3.221, 7.444, 15.174], [-0.584, 3.367, 15.253], [-7.691, 7.115, 14.996], [-10.195, 6.273, 16.634], [-3.42, 10.212, 16.45], [-2.965, 2.396, 16.759], [-8.49, 10.277, 16.676], [-5.474, 6.183, 16.624], [-1.068, 6.38, 16.83], [-1.092, 8.599, 18.693], [1.991, 4.511, 18.44], [-5.562, 8.458, 18.53], [-3.242, 4.628, 18.736], [-0.444, 0.509, 18.48], [-7.791, 4.649, 18.555], [-10.214, 3.481, 20.026], [-3.377, 7.519, 20.224], [1.241, 7.562, 20.163], [-7.761, 7.266, 20.008], [-5.662, 3.631, 20.279], [-1.031, 3.551, 20.325]]}, "structure_relaxed_in_r2scan": {"lattice_angstrom": [[4.007, 8.015, 0.0], [-12.022, 4.007, 0.0], [-2.537, 4.652, 37.096]], "species": ["Sb", "Sb", "Sb", "Sb", "Sb", "Sb", "Sb", "Sb", "Sb", "Sb", "Sb", "Sb", "Se", "Se", "Se", "Se", "Se", "Se", "Se", "Zn", "Zn", "Zn", "Zn", "Zn", "Zn", "Zn", "Se", "Se", "Se", "Se", "Se", "Se", "Se", "Zn", "Zn", "Zn", "Zn", "Zn", "Zn", "Zn", "Se", "Se", "Se", "Se", "Se", "Se", "Se", "Zn", "Zn", "Zn", "Zn", "Zn", "Zn", "Zn", "Se", "Se", "Se", "Se", "Se", "Se", "Se", "Zn", "Zn", "Zn", "Zn", "Zn", "Zn", "Zn", "Se", "Se", "Se", "Se", "Se", "Se", "Se", "Zn", "Zn", "Zn", "Zn", "Zn", "Zn", "Zn", "Se", "Se", "Se", "Se", "Se", "Se", "Se", "Zn", "Zn", "Zn", "Zn", "Zn", "Zn", "Zn", "Se", "Se", "Se", "Se", "Se", "Se", "Se", "Zn", "Zn", "Zn", "Zn", "Zn", "Zn", "Zn", "Se", "Se", "Se", "Se", "Se", "Se", "Se", "Zn", "Zn", "Zn", "Zn", "Sb", "Sb", "Sb", "Sb", "Sb", "Sb", "Sb", "Sb", "Sb", "Sb", "Sb", "Sb", "Sb", "Sb", "Sb", "Sb", "Sb", "Sb", "Sb", "Sb", "Sb", "Sb", "Sb", "Sb", "Sb", "Sb", "Sb", "Sb", "Sb", "Sb", "Sb", "Sb", "Sb", "Sb", "Sb", "Sb", "Sb"], "cartesian_positions_angstrom": [[-7.972, 9.242, -15.024], [-3.509, 8.987, -15.139], [1.012, 8.895, -14.523], [-5.768, 5.429, -14.997], [-1.428, 5.201, -14.661], [-10.188, 5.261, -14.878], [-1.481, 7.89, -13.371], [-5.751, 7.969, -13.602], [3.574, 7.775, -13.174], [-3.804, 4.173, -13.191], [-7.93, 4.137, -13.254], [0.618, 4.179, -12.846], [-8.057, 6.128, -11.508], [-3.961, 6.116, -11.405], [-0.13, 2.011, -11.381], [-4.11, 1.935, -11.26], [-4.047, 9.971, -11.349], [0.077, 6.086, -11.185], [-8.104, 9.957, -11.295], [-6.052, 5.935, -10.034], [-9.991, 5.932, -9.996], [-2.046, 5.943, -9.888], [-2.199, 2.025, -9.858], [-6.101, 2.037, -9.901], [-5.99, 10.076, -9.95], [2.048, 6.018, -9.751], [-6.042, 7.986, -8.606], [-2.038, 7.991, -8.519], [2.0, 8.051, -8.438], [-10.01, 7.93, -8.515], [-6.038, 4.037, -8.491], [-10.046, 4.02, -8.494], [-2.009, 3.996, -8.446], [-4.055, 8.003, -7.128], [-0.05, 8.018, -7.078], [-7.988, 7.98, -7.109], [-4.042, 4.023, -7.066], [-8.03, 4.017, -7.076], [0.021, 3.993, -7.07], [-0.001, 0.003, -7.043], [0.002, 2.005, -5.649], [0.002, 6.007, -5.675], [-8.015, 6.009, -5.659], [-8.014, 9.991, -5.685], [-4.019, 2.008, -5.668], [-4.017, 6.027, -5.668], [-4.018, 10.006, -5.692], [-6.011, 10.018, -4.25], [-10.018, 6.011, -4.25], [-6.011, 2.004, -4.25], [-6.011, 6.011, -4.25], [2.004, 6.011, -4.25], [-2.004, 2.004, -4.25], [-2.004, 6.011, -4.25], [-10.018, 4.007, -2.834], [-10.018, 8.014, -2.834], [-6.011, 4.007, -2.834], [-6.011, 8.014, -2.834], [2.004, 8.014, -2.834], [-2.004, 4.007, -2.834], [-2.004, 8.014, -2.834], [-4.007, 8.014, -1.417], [-8.014, 4.007, -1.417], [0.0, 8.014, -1.417], [-4.007, 4.007, -1.417], [-8.014, 8.014, -1.417], [0.0, 0.0, -1.417], [0.0, 4.007, -1.417], [-4.007, 10.018, 0.0], [-8.014, 6.011, 0.0], [-4.007, 2.004, 0.0], [-4.007, 6.011, 0.0], [-8.014, 10.018, 0.0], [0.0, 2.004, 0.0], [0.0, 6.011, 0.0], [-2.004, 6.011, 1.417], [-2.004, 10.018, 1.417], [2.004, 6.011, 1.417], [-2.004, 2.004, 1.417], [-6.011, 6.011, 1.417], [-6.011, 10.018, 1.417], [-10.018, 6.011, 1.417], [-2.004, 8.014, 2.834], [-6.011, 4.007, 2.834], [2.004, 8.014, 2.834], [-2.004, 4.007, 2.834], [-6.011, 8.014, 2.834], [-10.018, 4.007, 2.834], [-10.018, 8.014, 2.834], [0.0, 4.007, 4.25], [0.0, 8.014, 4.25], [-8.014, 8.014, 4.25], [0.0, 0.0, 4.25], [-4.007, 4.007, 4.25], [-4.007, 8.014, 4.25], [-8.014, 4.007, 4.25], [0.061, 6.027, 5.633], [-4.003, 2.008, 5.651], [-8.009, 10.033, 5.641], [-0.01, 2.002, 5.67], [-4.056, 6.021, 5.667], [-3.974, 10.013, 5.658], [-8.042, 6.014, 5.648], [-1.97, 6.137, 6.944], [-6.006, 10.067, 7.045], [2.057, 6.139, 7.109], [-2.021, 1.885, 7.075], [-1.966, 10.073, 7.113], [-10.028, 5.982, 7.108], [-6.095, 5.962, 7.128], [-2.023, 4.079, 8.331], [2.031, 4.082, 8.449], [-9.787, 3.98, 8.508], [-6.181, 3.988, 8.592], [-6.23, 8.05, 8.481], [-1.747, 8.029, 8.5], [1.898, 8.037, 8.641], [-11.924, 4.336, 9.379], [-4.074, 4.634, 9.39], [-3.995, 7.902, 8.966], [-0.035, 4.246, 9.662], [-8.547, 6.581, 10.831], [0.638, 2.217, 11.243], [-4.643, 6.246, 11.45], [-8.313, 9.402, 11.61], [-3.567, 9.028, 11.518], [-0.479, 6.015, 11.732], [-2.909, 2.21, 11.669], [-7.47, 4.916, 13.059], [-1.064, 8.744, 13.029], [-2.769, 4.853, 13.106], [-0.862, 1.215, 13.438], [-5.952, 9.1, 13.302], [1.487, 5.035, 13.558], [-5.087, 3.293, 15.125], [1.25, 7.349, 15.358], [-5.458, 11.531, 14.827], [-3.046, 7.372, 15.235], [-0.769, 3.395, 15.396], [-7.389, 7.072, 14.958], [-10.477, 6.274, 16.73], [-3.405, 10.178, 16.472], [-3.091, 2.351, 16.954], [-8.436, 10.319, 16.722], [-5.284, 6.033, 16.598], [-1.026, 6.371, 16.98], [-1.236, 8.637, 18.849], [2.049, 4.55, 18.538], [-5.546, 8.428, 18.48], [-3.282, 4.669, 18.905], [-0.104, 0.579, 18.51], [-7.589, 4.654, 18.641], [-9.95, 3.449, 20.02], [-3.576, 7.484, 20.29], [0.963, 7.566, 20.341], [-7.775, 7.323, 19.968], [-5.569, 3.568, 20.418], [-0.972, 3.656, 20.35]]}}], "notes_on_the_results": {"notes": ["in cells 1 and 3 the two interfaces together are rich in the semiconductor's anions, as the search could choose among a face's endings and add atoms; a real contact with fewer to draw on could have another barrier", "the search could add or remove atoms at the chemical potentials given, as if from a reservoir, and the interface energy includes what that gained; had the two crystals been their only source, with pure elements left over, the same cells would give 0.95 J/m², or less if those elements reacted in turn", "the calculated gap is 0.2 to 0.4 eV narrower than the measured one"]}, "run_times": ["structure search with the learned potential PET-MAD, 4 runs (109 to 158 atoms): 464 to 721 s each on 16 vCPUs (AMD EPYC).", "r²SCAN relaxation in our DFT code, 3 runs (109 to 144 atoms): 264 to 396 s each on 16 vCPUs (AMD EPYC, Intel Xeon).", "r²SCAN single point in our DFT code (144 atoms): 223 s on 60 vCPUs (AMD EPYC).", "r²SCAN single point in our DFT code (109 atoms): 249 s on 16 vCPUs (Intel Xeon).", "r²SCAN single point in our DFT code, 2 runs (140 to 158 atoms): 107 to 118 s each on 60 vCPUs (AMD EPYC).", "r²SCAN relaxation in our DFT code (158 atoms): 265 s on 60 vCPUs (AMD EPYC)."]}